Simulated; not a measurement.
{"formula": "La2Pd", "space_group": "Pnma", "property": "optical response and colour of a metal", "method": {"name": "r²SCAN", "program": "dft", "known_error": "In our tests on 21 metals, its reflectance near 633 nm missed the measured one by 4 percentage points in the median, but by 19 to 28 in copper, TiN and AuAl₂, and in an earlier test by 38 in VN."}, "notes": ["The spectrum is that of independent particles, without local fields or spin–orbit coupling. The free electrons' damping isn't calculated, but taken as 0.1 eV. The transitions between bands are smeared by 0.1 eV, and their lifetimes, which would smooth peaks and dips, are left out.", "A reflectance is a flat surface's at normal incidence, and the colour is that of its mirror reflection in daylight. They and ε are means over polarisations. The film is free-standing and has that mean ε, and the sunlight is AM1.5G. The sphere is far smaller than the wavelength, and a value for a range is a mean over photon energy.", "r²SCAN misplaces the f levels of La, so the transitions from or to them are unreliable.", "The lowest plasmon is taken as the first energy at which ε₁ rises through zero with an ε₂ under 2, or under 5 if that zero is sharp. The strongest peak of energy loss can lie far higher. Over 8 eV ε₁ often grazes zero, so the plasmon can be many eV wide, and another zero could have counted. Its energy hasn't been tested against measurement."], "structure": {"cell": {"a": 7.345, "b": 5.237, "c": 9.126}, "sites": [["La", "4c", 0.0014, 0.25, 0.1671], ["La", "4c", 0.1438, 0.25, 0.5979], ["Pd", "4c", 0.2434, 0.25, 0.9225]], "relaxed_in": "r²SCAN", "starting_structure": "a calculated one from the Alexandria database"}, "values": {"unscreened_plasma_energy_of_free_electrons_eV": 2.83, "least_unscreened_plasma_energy_over_polarisations_eV": 2.3, "polarisation_of_plasmon_and_onset": "along a", "lowest_plasmon_eV": 10.67, "interband_onset_eV": null, "reflectance_percent": {"450 nm": 49, "550 nm": 58, "633 nm": 62, "650 nm": 63}, "permittivity_at_633_nm": {"ε1": -7.9, "ε2": 17}, "interband_ε2": {"0.5 eV": 79, "0.75 eV": 46, "1 eV": 30, "1.25 eV": 33, "1.5 eV": 31, "2 eV": 17, "3 eV": 8.8, "5 eV": 7.2}, "plasmonic_quality_−ε1/ε2_at_633_nm": 0.45, "colour_CIELAB": {"L*": 81, "a*": 1, "b*": 8, "C*": 9}, "sunlight_absorbed_by_an_opaque_piece_percent": 40, "daylight_through_a_10_nm_film_percent": 31, "width_of_hyperbolic_range_eV": 0.0, "absorption_of_a_small_sphere_in_water_um2_per_um3": {"400 to 700 nm": 22, "700 to 1350 nm": 4.7}, "mean_interband_ε2_from_800_to_2500_nm": 40}, "ground_state": {"method": "r²SCAN", "program": "dft", "energy_above_hull_meV_per_atom": 24, "magnetic_order": "none"}, "notes_on_the_results": {"notes": ["The free electrons' plasma energy is 2.83 eV (3.3 along a, 2.8 along b and 2.3 along c). The plasmon is given for light polarised along a, where the crystal conducts best. That polarisation's ε₁ first rises through zero at 3.17 eV, but with an ε₂ of 7.6 that is too damped to count as a plasmon. The lowest zero that is sharp, or has little loss, is the plasmon at 10.67 eV.", "Up to 8 eV, the mean ε₂ of the transitions between bands has a local peak of 10 at 3.6 eV. For light polarised along a, the ε₂ of the transitions between bands is already over 1 at 0.3 eV, the lowest energy that is looked at, so no onset is given. A clear window, in which it stays under 1 just above the plasmon, is looked for only where the plasmon lies under 5 eV.", "At 633 nm, depending on the polarisation, it reflects 66% along a, 60% along b and 60% along c, a contrast of 7 points by the unrounded values.", "Between 0.5 and 5 eV, a small sphere of it in water absorbs with its most prominent peak at 3.12 eV, where its cross-section for each volume is 37 μm² per μm³ and ε is −2.3 + 8.6i for the polarisation that absorbs most. By 5 eV that cross-section has risen further, to 75. The sphere's plasmon needs ε₁ near −3.5 and a small ε₂.", "From 3.16 eV to 3.69 eV, ε₁ is negative for one polarisation and positive for another, and that is the widest of several such stretches. But to count as hyperbolic it has to be larger in size than ε₂ in both, and no such range is 0.05 eV wide. Within that stretch it comes nearest at 3.23 eV, where ε is 0.80 + 7.8i along a, 0.71 + 8.1i along b and −0.83 + 8.7i along c."]}, "run_times": {"this_property": ["r²SCAN single point with independent-particle optics (12 atoms, 168 k-points, 84-point k-mesh for the optics, 295 bands, k·p interpolation between the k-points): 4.3 min on 4 vCPUs (AMD EPYC)."]}}